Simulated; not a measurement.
{"formula": "ZrMo2", "space_group": "Fd-3m", "property": "the elastic constants, and the bulk, shear and Young's moduli, in a hybrid", "method": {"name": "small strains in a hybrid, starting from the crystal as relaxed in r²SCANh", "program": "dft", "run_in": "r²SCANh", "in_general": "The crystal is strained slightly along each independent direction, in the hybrid that relaxed it and its own magnetic order. Each cell's atoms are relaxed on a coarse k-mesh, and r²SCAN's change of stress on a fine one corrects for that, except in a magnetic or correlated insulator, or where a strain nearly closes r²SCAN's gap. The moduli are Hill's means at 0 K. The DFT code relaxes the crystal and each strained cell's atoms, and gives the stresses. Our own scripts combine them and fit the constants."}, "caution": "Some of these results are doubtful; see the notes after them.", "values": {"bulk_modulus_in_GPa": 203, "shear_modulus_in_GPa": 65, "Young's_modulus_in_GPa": 176}, "structure": {"origin_choice": 2, "cell": {"a": 7.58}, "sites": [["Zr", "8a", 0.125, 0.125, 0.125], ["Mo", "16d", 0.5, 0.5, 0.5]], "relaxed_in": "r²SCANh", "starting_structure": "a measured one from the Crystallography Open Database"}, "notes_on_the_results": {"notes": ["The DFT code strained the relaxed crystal in r²SCANh. Its largest moment is 0.04 μB. Its stresses are corrected for a coarse k-mesh by runs of r²SCAN. r²SCAN has next to no gap there, so that correction is rough. With unscreened exchange a metal's shear constants may be further off.", "Elastic constants in GPa (atoms relaxed under strains of about 2%): C₁₁ = 277, C₁₂ = 167, C₄₄ = 72.2.", "A polycrystal, by Hill's mean: bulk modulus 203 GPa, shear modulus 64.8 GPa, Young's modulus 176 GPa, Poisson's ratio 0.36.", "With 216 k-points on the coarse mesh in place of 125, the bulk and shear moduli are 204 and 64.9 GPa, and single strains' stiffnesses move by up to 2%.", "Held at the hybrid's lattice and not its own, and with its atoms relaxed, r²SCAN gives a bulk modulus of 201 GPa and a shear modulus of 61.2 GPa."], "on_the_method": {"caveats": ["The DFT code strained the relaxed crystal in r²SCANh. Its largest moment is 0.04 μB. Its stresses are corrected for a coarse k-mesh by runs of r²SCAN.", "r²SCAN has next to no gap there, so that correction is rough. With unscreened exchange a metal's shear constants may be further off.", "With 216 k-points on the coarse mesh in place of 125, the bulk and shear moduli are 204 and 64.9 GPa, and single strains' stiffnesses move by up to 2%."]}}, "run_times": {"this_calculation": ["r²SCAN relaxation in a fixed cell for the elastic constants, 6 runs (6 atoms, 13×13×13 k-mesh, spin-polarised): from 8 s (1 step) to 2.6 min (3 steps) on 16 vCPUs, summing to 7.3 min.", "r²SCANh relaxation in a fixed cell for the elastic constants, 6 runs (6 atoms, 5×5×5 k-mesh, spin-polarised): from 36 s (1 step) to 6.8 min (3 steps) on 16 vCPUs, summing to 20 min.", "r²SCAN single point for the elastic constants, 6 runs (6 atoms): from 3 s (5×5×5 k-mesh) to 12 s (13×13×13 k-mesh) on 4 vCPUs (Intel Xeon), summing to 46 s.", "r²SCAN single point for the elastic constants, 2 runs (6 atoms, 13×13×13 k-mesh): 11 to 13 s each on 16 vCPUs (Intel Xeon).", "r²SCANh single point for the elastic constants, 2 runs (6 atoms, 6×6×6 k-mesh): 44 to 82 s each on 16 vCPUs (Intel Xeon).", "Together these used 8.1 vCPU-hours."]}}